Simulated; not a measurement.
{"formula": "TaV2Sn", "space_group": "P4/mmm", "property": "Bader charges", "method": {"name": "r²SCAN, with Bader's analysis of the density", "program": "our DFT code", "known_error": "In our tests on over 100 crystals, our DFT code's and VASP's mean charges of an element differed by 0.01 e in the median, and by about 0.3 e at most, in perchlorates, where our DFT code's match a calculation with all the electrons."}, "notes": ["A Bader charge is not an oxidation state: in a salt it's usually smaller, and in an alloy it also counts how the atoms share the space.", "Our own script averages the atoms' charges, and gives any maximum of the density on a bond between two like atoms of a non-metal or metalloid to those atoms.", "Electrons between the atoms, as in an electride, count as an atom's unless the density has a maximum there.", "The values leave out spin–orbit coupling.", "The remaining notes are on the crystal's structure and ground state.", "r²SCAN can give a metal moments that are too large, or that the real one lacks, and can choose the wrong order.", "r²SCAN's large moments on V made several metals' volumes over 5% too large in our tests."], "values": {"mean_charges_e": {"Ta": -0.05, "V": 0.41, "Sn": -0.77}, "mean_basin_volumes_Å3": {"Ta": 18.7, "V": 13.0, "Sn": 22.5}}, "structure": {"cell": {"a": 3.351, "c": 5.998}, "sites": [["Ta", "1a", 0, 0, 0], ["V", "2h", 0.5, 0.5, 0.233], ["Sn", "1b", 0, 0, 0.5]], "relaxed_in": "r²SCAN", "starting_structure": "a calculated one from the Alexandria database"}, "ground_state": {"method": "r²SCAN", "program": "our DFT code", "energy_above_hull_meV_per_atom": 42, "magnetic_order": "antiferromagnetic"}, "run_times": {"this_property": ["Our DFT code, r²SCAN single point with Bader charges (8 atoms, 640 k-points, spin-polarised): 43 s on 4 vCPUs (AMD EPYC)."]}}